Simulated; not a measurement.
{"formula": "K3Hg2CdF9", "space_group": "P-3m1", "property": "spin–orbit splittings at the band edges", "method": {"name": "r²SCAN with spin–orbit coupling", "program": "dft", "known_error": "In our tests on 11 semiconductors with no atom heavier than tellurium, r²SCAN's split-off energies were typically 5% under the measured ones (in Carrier and Wei, arXiv:cond-mat/0403409), while its gaps are usually too narrow, and its spin splittings have had only one test against measurement (Sakano et al., arXiv:1205.3005)."}, "notes": ["The bands, and so the gap, were made self-consistent with spin–orbit coupling, with no atom moved.", "The crystal has an inversion, which with time reversal keeps every level twofold, so no band's spins are split.", "The remaining notes are on the crystal's structure and ground state.", "The gap of a halide in r²SCAN is typically 25 to 35% too narrow, by our tests.", "With spin–orbit coupling a gap in r²SCAN is usually too narrow, so it needn't be nearer the real one than the gap without."], "structure": {"cell": {"a": 6.338, "c": 7.735}, "sites": [["K", "1a", 0, 0, 0], ["K", "2d", "1/3", "2/3", 0.2908], ["Hg", "2d", "1/3", "2/3", 0.8226], ["Cd", "1b", 0, 0, 0.5], ["F", "3e", 0.5, 0, 0], ["F", "6i", 0.1576, 0.8424, 0.674]], "relaxed_in": "r²SCAN", "starting_structure": "a calculated one from the Alexandria database"}, "values": {"r²SCAN_gap_without_the_coupling_eV": 1.84, "r²SCAN_gap_with_the_coupling_eV": 1.74, "valence_top_at": "A", "conduction_bottom_at": "Γ", "valence_spin_splitting_meV": 0, "valence_spin_splitting_coefficient_α_eV_Å": 0, "conduction_spin_splitting_meV": 0, "conduction_spin_splitting_coefficient_α_eV_Å": 0}, "ground_state": {"method": "r²SCAN", "program": "dft", "energy_above_hull_meV_per_atom": 47, "magnetic_order": "none"}, "notes_on_the_results": {"notes": ["Without the coupling, neither edge is a threefold level that lies clear of the other bands, so no split-off energy is given."]}, "run_times": {"this_property": ["r²SCAN+SOC single point with band energies (15 atoms, 36 k-points, with a search for the band edges over many further k-points): 17 s on 16 vCPUs (Intel Xeon)."]}}